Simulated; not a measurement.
{"material": "amorphous Hf₇₄Ge₂₆ oxide", "nominal_atomic_percent": {"Ge": 8.67, "Hf": 24.67, "O": 66.67}, "how_its_cells_were_made": "The learned potential PET-MAD-S 1.6 cooled 6 melts of about 102 atoms (starting temperature 4100 to 4500 K) at 91 to 99 K/ps, with its pressure corrected to DFT's, to 45% of their starting temperature, and then to 300 K in a few ps. VASP, in r²SCAN+rVV10 without spin, then relaxed each glass's atoms and volume at 0 K. Springs kept the hot anions from pairing. So fast a quench leaves more disorder than a real glass has, and the composition may really crystallise or unmix.", "cell": "Number 2 of 6. One cell's values scatter about the glass's.", "atoms_in_the_cell": {"Ge": 9, "Hf": 25, "O": 68}, "structure": {"method": "A learned potential's quench, last relaxed in r²SCAN+rVV10 by our DFT code.", "cubic_cell_side_angstrom": 10.705, "positions_angstrom": {"Ge": [[0.48, 9.32, 10.14], [5.48, 3.95, 10.02], [6.09, 10.26, 10.24], [1.4, 3.75, 5.72], [7.68, 2.22, 10.36], [5.31, 3.15, 3.64], [6.24, 7.06, 9.49], [8.53, 7.73, 1.02], [6.65, 6.15, 6.35]], "Hf": [[2.79, 6.45, 3.65], [4.15, 8.62, 5.7], [3.49, 8.89, 9.4], [0.07, 5.09, 2.19], [10.26, 1.03, 4.99], [2.75, 6.06, 0.1], [0.46, 8.68, 6.54], [2.17, 10.59, 2.27], [2.91, 1.45, 9.68], [7.92, 0.11, 2.69], [6.52, 0.99, 5.58], [5.39, 8.61, 2.47], [8.51, 3.5, 7.6], [0.06, 8.41, 3.02], [5.64, 5.5, 1.8], [10.66, 3.5, 10.27], [8.97, 0.05, 7.94], [9.65, 5.9, 5.2], [8.25, 3.23, 2.54], [0.05, 6.48, 8.94], [2.71, 3.16, 2.34], [3.52, 6.06, 7.48], [2.98, 0.89, 5.53], [4.63, 3.14, 7.25], [7.84, 8.84, 5.61]], "O": [[7.62, 7.91, 10.26], [1.79, 4.13, 4.04], [6.51, 2.52, 6.82], [0.89, 8.41, 8.47], [0.69, 9.69, 1.19], [2.78, 4.19, 6.72], [2.03, 8.28, 3.06], [9.23, 2.25, 9.41], [10.63, 10.59, 6.7], [4.71, 4.71, 8.52], [6.32, 5.58, 10.56], [7.1, 3.48, 9.11], [4.68, 2.46, 9.35], [2.52, 1.43, 0.97], [2.44, 1.44, 3.6], [3.41, 1.5, 7.41], [3.97, 9.9, 2.23], [4.38, 10.64, 10.14], [6.0, 7.98, 6.27], [5.15, 5.28, 6.16], [2.3, 9.71, 5.74], [2.02, 5.93, 8.78], [7.14, 10.38, 6.92], [2.75, 6.83, 5.68], [9.85, 8.24, 4.86], [8.45, 10.67, 4.77], [3.56, 8.18, 7.56], [6.64, 4.33, 3.25], [4.2, 4.71, 3.27], [9.7, 6.83, 2.0], [9.78, 4.7, 8.76], [4.34, 6.89, 9.53], [0.56, 6.39, 3.87], [10.49, 4.21, 6.11], [1.99, 10.34, 9.51], [0.42, 10.35, 3.75], [7.18, 0.68, 9.48], [9.37, 1.79, 3.38], [2.27, 7.99, 10.69], [0.82, 3.27, 1.48], [6.51, 3.17, 0.72], [9.92, 10.39, 9.59], [6.78, 1.82, 3.69], [4.52, 7.62, 4.02], [0.64, 5.44, 0.02], [8.26, 1.49, 1.2], [6.51, 10.01, 1.21], [1.53, 2.81, 9.37], [1.22, 2.0, 5.8], [9.19, 4.14, 1.03], [6.92, 7.14, 1.96], [8.0, 4.85, 6.28], [4.11, 4.46, 0.51], [4.54, 2.35, 2.33], [7.02, 6.4, 8.08], [6.64, 9.49, 3.8], [9.41, 4.52, 3.62], [4.6, 2.46, 5.16], [9.07, 8.82, 7.25], [5.67, 8.84, 9.26], [10.58, 6.69, 6.86], [4.78, 10.56, 5.47], [8.92, 9.19, 2.03], [4.26, 6.94, 1.63], [7.78, 6.84, 5.07], [9.01, 1.79, 6.66], [10.09, 7.82, 10.39], [2.12, 5.45, 1.96]]}}, "density": {"method": "The volume that VASP's r²SCAN+rVV10 gave after the learned potential's quench.", "known_error": "It was 4% from the measured density (root mean square) in 45 oxide glasses and dense films.", "g_per_cm3": 8.4}, "thermal_conductivity": {"method": "Calculated by the harmonic theory of Allen and Feldman, in r²SCAN+rVV10 without spin, by our plane-wave PAW DFT code. That relaxed the cell's atoms again at its volume, to 0.003 eV/Å, and found its force constants by perturbation theory, at 500 eV and Γ. They were interpolated to 4×4×4 wavevectors, with the long-ranged forces of the Born charges. A mode's diffusivity sums its couplings to the others by the heat flux, and we gave that sum's delta function a Gaussian's standard deviation of 1.1 meV, which is four spacings of the lower half of the modes. The modes have Bose–Einstein statistics, and the structure is frozen at every temperature. Anharmonicity, the long free paths of sound waves, any electrons' heat and a film's interfaces are left out.", "known_error": "It usually reads low, and it failed its check on films. For about 55 bulk oxide glasses at room temperature, it gave a median 0.8 of the measured value, and 0.65 to 1.1 for eight in ten. About a quarter of those were measured as diffusivities, which we multiplied by our own heat capacities. For 19 oxide and nitride films the median was 0.8 too, but that range was 0.5 to 1.6, and it predicted the changes between one laboratory's films no better than assuming none. In–Zn and In–Ga–Zn oxides read 0.45 to 0.75, and no oxide of Hf or Zr could be checked. Other temperatures are nearly unchecked, and the cold values can be much lower still, as Si₃N₄'s was at 100 K.", "at_300_k_w_per_m_k": 0.797, "along_x_y_and_z_at_300_k_w_per_m_k": [0.795, 0.832, 0.764], "by_temperature_w_per_m_k": {"100 K": 0.385, "150 K": 0.533, "200 K": 0.648, "250 K": 0.734, "300 K": 0.797, "400 K": 0.877, "500 K": 0.922, "600 K": 0.949}}, "dielectric_response": {"method": "Perturbation theory in r²SCAN+rVV10 by our DFT code, on a shifted 2×2×2 mesh, with the ions' part from the harmonic modes at Γ. One soft mode can dominate that part in a cell.", "known_error": "These weren't themselves checked against measurements. In 356 oxide cells both constants were a median 2% above those of a method in VASP, whose static constant erred by about 25% against measured oxides. That one was 1.6 to 1.8 times too high for five of nine films with much La or Zr, and only 0.4 to 0.6 of the four highest measured constants, those of Nb₂O₅, SrTa₂O₆, LaLuO₃ and a bismuth borate.", "electronic_dielectric_constant": 4.18, "static_dielectric_constant": 18.2, "mean_born_charges_e": {"Ge": 3.95, "Hf": 4.94, "O": -2.34}}, "run_times": ["r²SCAN+rVV10 relaxation, perturbation theory with a field and Allen–Feldman sums in our DFT code (102 atoms): 725 s on 16 vCPUs (AMD EPYC)."]}